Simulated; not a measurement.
{"formula": "Rb2Y2HfS6", "space_group": "C2/m", "property": "refractive index and optical absorption", "method": {"name": "r²SCAN+rVV10 by independent particles, moved to HSE06's gap, without excitons, local fields, phonons or spin–orbit coupling", "program": "dft", "known_error": "In our tests on 54 crystals with direct gaps over 1.2 eV, it missed the refractive index measured below the gap by 3% on average, while Abbe numbers were about a quarter too high, and absorption near the edge was often only half the measured."}, "notes": ["The onsets share the error of HSE06's gap. In our tests on 150 semiconductors to which it gave 1 to 4 eV, HSE06 missed the measured gap by 0.3 eV on average, and was up to about 1 eV too narrow in ionic ones.", "Coordinates of k are in the reciprocal axes of the conventional cell.", "The remaining notes are on the crystal's structure and ground state.", "The gap in r²SCAN+rVV10 is typically 20 to 30% too narrow, by our tests."], "structure": {"cell": {"a": 6.774, "b": 11.653, "c": 8.091, "beta": 106.72}, "sites": [["Rb", "4g", 0, 0.1709, 0], ["Y", "4h", 0, 0.3335, 0.5], ["Hf", "2c", 0, 0, 0.5], ["S", "4i", 0.2492, 0, 0.3134], ["S", "8j", 0.2223, 0.1573, 0.6877]], "relaxed_in": "r²SCAN+rVV10", "starting_structure": "a calculated one from the Alexandria database"}, "values": {"refractive_index_at_long_wavelengths": 2.19, "electronic_permittivity": 4.8, "refractive_index_at_589_nm": 2.31, "refractive_index_at_589_nm_by_polarisation": {"perpendicular to the ab plane": 2.19, "along a": 2.36, "along b": 2.37}, "birefringence_at_long_wavelengths": 0.139, "birefringence_at_589_nm": 0.182, "abbe_number": 13, "onset_of_direct_absorption_at_1_per_μm_eV": 3.7, "onset_above_band_gap_eV": 0.7, "onset_of_direct_absorption_at_10_per_μm_eV": 3.89, "direct_absorption_at_589_nm_per_μm": 0, "efficiency_of_an_ideal_solar_cell_0.5_μm_thick_by_direct_absorption_percent": 0.5}, "ground_state": {"method": "r²SCAN+rVV10", "program": "dft", "energy_above_hull_meV_per_atom": 0, "magnetic_order": "none"}, "notes_on_the_results": {"notes": ["Every transition is moved up by 0.64 eV, which makes the least direct gap 3.35 eV, as in HSE06. The band gap in HSE06 is 3.00 eV, and without phonons nothing is absorbed between the two.", "The transition across r²SCAN+rVV10's least direct gap, at the zone-boundary point k = (0, 1, 0), is forbidden or nearly so: its Kane energy 2|p|²/m is under 0.01 eV. The first transition at that point whose mean Kane energy is 1 eV or more lies 0.46 eV higher.", "Direct absorption that is under 1 per μm, but can still matter in a thick piece, begins at the least direct gap of 3.35 eV.", "The polarisations' onsets lie close together: their spread, from where one reaches 1 per μm to where all do, is 0.08 eV.", "Up to 10 eV, the mean ε₂, smoothed by 0.1 eV, has peaks of 9.8 at 4.2 eV, 4.2 at 5.4 eV and 7.6 at 7.1 eV.", "Sunlight (AM1.5G) offers 1.9 mA/cm² above the band gap of 3.00 eV, of which a film 500 nm thick on a mirror, with no reflection at its front, absorbs 0.2 by direct transitions. With only the radiative loss of a perfect absorber with that gap, a film's efficiency would be 0.5%. With so indirect a gap a real film also absorbs with a phonon's help, as silicon does, and could be far more efficient."]}, "run_times": {"this_property": ["HSE06 single point with band energies (11 atoms, 30 k-points, bands at 5 k-points): 15 s on 16 vCPUs (AMD EPYC).", "r²SCAN+rVV10 single point with independent-particle optics (11 atoms, 63 k-points, 121 bands, k·p interpolation between the k-points): 68 s on 4 vCPUs (Intel Xeon).", "r²SCAN+rVV10 single point with independent-particle optics (11 atoms, 63 k-points, 1 k-point for the optics, 39 empty bands): 36 s on 4 vCPUs (AMD EPYC).", "Together these used 11 vCPU-minutes."]}}